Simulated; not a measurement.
{"formula": "ScMgPdIn", "space_group": "F-43m", "property": "Bader charges", "method": {"name": "r²SCAN, with Bader's analysis of the density", "program": "our DFT code", "known_error": "In our tests on over 100 crystals, our DFT code's and VASP's mean charges of an element differed by 0.01 e in the median, and by about 0.3 e at most, in perchlorates, where our DFT code's match a calculation with all the electrons."}, "notes": ["A Bader charge is not an oxidation state: in a salt it's usually smaller, and in an alloy it also counts how the atoms share the space.", "Our own script averages the atoms' charges, and gives any maximum of the density on a bond between two like atoms of a non-metal or metalloid to those atoms.", "Electrons between the atoms, as in an electride, count as an atom's unless the density has a maximum there."], "structure": {"cell": {"a": 6.739}, "sites": [["Sc", "4a", 0, 0, 0], ["Mg", "4b", 0.5, 0.5, 0.5], ["Pd", "4c", 0.25, 0.25, 0.25], ["In", "4d", 0.75, 0.75, 0.75]], "relaxed_in": "r²SCAN", "starting_structure": "a calculated one from the Alexandria database"}, "values": {"mean_charges_e": {"Sc": 1.49, "Mg": 1.56, "Pd": -1.77, "In": -1.28}, "mean_basin_volumes_Å3": {"Sc": 11.8, "Mg": 6.2, "Pd": 28.8, "In": 29.7}}, "ground_state": {"method": "r²SCAN", "program": "our DFT code", "energy_above_hull_meV_per_atom": 77, "magnetic_order": "none"}, "run_times": {"this_property": ["Our DFT code, r²SCAN single point with Bader charges (4 atoms, 14×14×14 k-mesh): 12 s on 4 vCPUs (AMD EPYC)."]}}